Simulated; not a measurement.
{"material": "Fm-3m BaF₂(111) on I4₁/amd Mo₂N(100)", "what": "A dielectric film's permittivity, and the inverse capacitance of its ideal interface, calculated in r²SCAN+rVV10", "check_against_measurements": "The interface capacitance from this method failed its check against measurements, so it is only an ideal, abrupt interface's and shouldn't be taken for a real device's. On six measured capacitors it did worse than guessing, being about 60 m²/F too low for two of amorphous Al₂O₃, for which sapphire stood in, and from 7 too low to 9 too high for the others. The permittivities were far better than guessing, but also missed the bars that were set beforehand: the static one through a few crystals with soft modes, and the electronic one narrowly.", "cell": {"method": "Both lattices are from r²SCAN+rVV10 in VASP, and the electrode is strained to fit the film. This is the pair's smallest fit, whose faces needn't be those that would grow. The learned potential PET-MAD, with D3's dispersion, relaxed 32 placings and chose the endings and how the two lie. r²SCAN+rVV10 in our DFT code then relaxed the stack to 0.01 eV/Å, within any symmetry that it nearly had, and with the electrode's last 3 Å held where that potential left it. The DFT runs have no spin. It wasn't searched for unstable modes, and nothing tests whether the two would react.", "film": {"bulk_lattice_lengths_A": [6.155, 6.155, 6.155], "atoms": 36, "thickness_between_outer_atoms_A": 19.5, "plane_at_the_interface_before_relaxing": "2 F"}, "electrode": {"bulk_lattice_lengths_A": [4.255, 4.255, 7.913], "atoms": 30, "thickness_between_outer_atoms_A": 9.0, "plane_at_the_interface_before_relaxing": "4 Mo and 2 N", "strain_in_the_plane": "+2.3% and −4.7%"}, "shortest_distance_across": "2.27 Å, from the electrode's Mo to the film's F"}, "definitions": "The permittivity is along the film's normal. For a film of thickness t, 1/C per area is t/(ε ε₀) plus this one interface's inverse capacitance, and a capacitor's other interface adds its own. t counts from where the film would begin if all its atoms had the density of its middle, and each Å by which that plane is moved into the film adds 11.29/ε m²/F. A negative value only means that the film acts thinner than t. The added oxide thickness is the same quantity in Å of SiO₂. The electrode's imperfect screening is included. A small part of that, the Fermi level's rise within its bands, was worked out from its levels outside the program. Here t counts from 1.23 Å above the electrode's highest atom. Our DFT code's own output counts t from the input's dielectric_boundary, midway between the two sides, and lacks that small part, so it prints another value.", "with_relaxed_ions": {"method": "r²SCAN+rVV10, on 6×4 k-points with 0.15 eV of Gaussian smearing. A charged sheet over the film draws in 3×10¹² electrons per cm², and the values come from a straight line through the potential's change in the film. The ions relax in its field, at 0 K, with the film free along its normal and in shear but clamped in its plane. Constant forces cancel those that the first relaxation left.", "program": "Our DFT code (PAW, 500 eV)", "known_error": "The permittivity was a median of 4% from measurements at room temperature, on 39 crystals, but four of the five measured above 30 came out 18 to 110% too high. The inverse capacitance failed its check, and in trials on about 40 stacks a thicker film, a tighter relaxation or an electrode's finer k-mesh moved it by up to 0.8 m²/F, but for one that then fell into another structure.", "errors_from_the_lines_bend_and_any_leak_alone": {"permittivity": 0.007, "inverse_capacitance_m2_per_F": 0.02}, "static_permittivity": 7.39, "inverse_interface_capacitance_m2_per_F": 0.1, "added_oxide_thickness_A": 0.0}, "with_frozen_ions": {"method": "r²SCAN+rVV10, on 6×4 k-points with 0.15 eV of Gaussian smearing. A charged sheet over the film draws in 3×10¹² electrons per cm², and the values come from a straight line through the potential's change in the film. The ions are frozen.", "program": "Our DFT code (PAW, 500 eV)", "known_error": "The permittivity was 5% too high on average, against 36 measured crystals. This inverse capacitance wasn't compared with measurements. A k-mesh twice as fine moved it by up to 0.3 m²/F on ten electrodes. VASP repeated it within 0.5 on five of the six stacks that had a value in both codes.", "errors_from_the_lines_bend_and_any_leak_alone": {"permittivity": 0.003, "inverse_capacitance_m2_per_F": 0.07}, "electronic_permittivity": 2.3, "inverse_interface_capacitance_m2_per_F": -0.8, "added_oxide_thickness_A": -0.3}, "bulk_crystal": {"method": "The dielectric response of the film's bulk crystal in r²SCAN+rVV10, along the film's normal, at 0 K and in a fixed cell", "program": "our DFT code", "known_error": "Against measurements, the electronic value was 5% too high on average (41 crystals). The static one was a median of 5% off (43), but up to 60% too high where a mode is soft, and over three times too high in rutile.", "pressure_at_this_lattice_GPa": 0.2, "static_permittivity": 7.33, "electronic_permittivity": 2.3}, "structure": {"about": "As relaxed above. The first 36 atoms are the film's.", "cell_in_the_plane_A": [[4.352, 0.0], [0.0, 7.539]], "symbols": "F Ba F F Ba F F Ba F F Ba F F Ba F F Ba F F Ba F F Ba F F Ba F F Ba F F Ba F F Ba F Mo Mo Mo Mo N N Mo Mo Mo Mo N N Mo Mo Mo Mo N N Mo Mo Mo Mo N N Mo Mo Mo Mo N N", "positions_A": "0.01 7.49 36.65; 2.19 1.21 35.84; 4.36 2.47 34.93; 2.19 1.21 33.21; 4.36 2.47 32.29; 0.01 -0.04 31.40; 0.01 2.47 29.62; 0.01 -0.04 28.73; 2.19 1.21 27.84; 0.01 -0.04 26.06; 2.19 1.22 25.18; 0.01 2.47 24.29; 2.19 1.22 22.51; 4.36 2.46 21.62; 4.36 7.48 20.67; 0.01 2.43 19.00; 4.36 -0.01 17.97; 2.19 1.44 17.14; 2.19 3.73 36.65; 4.36 4.98 35.84; 2.19 6.24 34.93; 0.01 4.98 33.21; 2.19 6.24 32.30; 2.19 3.73 31.40; 2.19 6.24 29.62; 2.19 3.73 28.73; 0.01 4.98 27.84; 2.19 3.73 26.06; 0.01 4.99 25.16; 2.19 6.25 24.27; 0.01 4.99 22.49; 2.19 6.26 21.60; 2.19 3.75 20.75; 2.19 6.31 18.90; 2.19 3.76 18.12; 0.01 4.70 17.14; 0.01 4.05 6.28; 2.19 2.03 6.28; 2.19 6.06 6.41; 0.01 0.02 6.41; 2.19 4.11 6.00; 0.01 1.97 6.00; 2.19 0.46 8.40; 0.01 5.62 8.41; 0.01 2.24 8.26; 2.19 3.85 8.26; 0.01 0.18 8.42; 2.19 5.91 8.42; 0.01 4.09 10.53; 2.19 2.00 10.53; 2.19 6.01 10.56; 0.01 0.06 10.55; 2.19 4.00 10.42; 0.01 2.09 10.43; 2.19 0.48 12.63; 0.01 5.60 12.64; 0.01 2.27 12.90; 2.19 3.82 12.92; 0.01 0.19 12.66; 2.19 5.90 12.69; 0.01 4.26 14.92; 2.19 1.81 14.91; 2.19 6.08 14.67; 0.01 0.02 14.63; 2.19 4.01 15.04; 0.01 2.08 15.02"}, "run_times": ["structure search with the learned potential PET-MAD and D3 (66 atoms): 134 s on 16 vCPUs (AMD EPYC).", "r²SCAN+rVV10 relaxation of the stack in our DFT code (66 atoms): 239 s on 16 vCPUs (AMD EPYC).", "r²SCAN+rVV10 gating of the stack with frozen ions in our DFT code (66 atoms): 287 s on 16 vCPUs (AMD EPYC).", "r²SCAN+rVV10 gating of the stack with relaxed ions in our DFT code (66 atoms): 1,103 s on 16 vCPUs (AMD EPYC).", "r²SCAN+rVV10 dielectric response of the bulk crystal in our DFT code (3 atoms): 16 s on 16 vCPUs (AMD EPYC)."]}